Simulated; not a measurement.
{"formula": "Ca2TaPt4Ge3", "space_group": "P-4m2", "property": "electric field gradients and quadrupole couplings", "method": {"name": "r²SCAN", "program": "dft", "known_error": "These runs use's own PAW data, which differ from the ground state's."}, "notes": ["The gradients are for atoms at rest. Vzz is the tensor's principal value of largest size. A coupling is the size of eQVzz/h, for the isotope's tabulated quadrupole moment Q (Stone, IAEA, INDC(NDS)-0833, 2021). A site's number counts its element's sites in the structure's order.", "Spin–orbit coupling is left out, which can move the gradients at and beside Ta and Pt. In our tests it moved some heavy elements' by next to nothing, and Bi's in Bi₂Se₃ by over half."], "caution": "Some of these results are doubtful; see the notes after them.", "structure": {"cell": {"a": 4.139, "c": 10.994}, "sites": [["Ca", "2g", 0, 0.5, 0.2642], ["Ta", "1a", 0, 0, 0], ["Pt", "1c", 0.5, 0.5, 0.5], ["Pt", "1d", 0, 0, 0.5], ["Pt", "2g", 0, 0.5, 0.86], ["Ge", "1b", 0.5, 0.5, 0], ["Ge", "2g", 0, 0.5, 0.6368]], "relaxed_in": "r²SCAN", "starting_structure": "a calculated one from the Alexandria database"}, "values": {"sites": {"Ca": {"Vzz_1e21_V_per_m2": -0.85, "asymmetry": 0.43, "isotope": "43Ca", "quadrupole_coupling_size_MHz": 0.841, "highest_NQR_line_MHz": 0.177}, "Ta": {"Vzz_1e21_V_per_m2": -1.02, "asymmetry": 0.0, "isotope": "181Ta", "quadrupole_coupling_size_MHz": 78.4, "highest_NQR_line_MHz": 16.8}, "Pt1": {"Vzz_1e21_V_per_m2": -6.72, "asymmetry": 0.0, "Vzz_axis": "along c"}, "Pt2": {"Vzz_1e21_V_per_m2": -7.97, "asymmetry": 0.0, "Vzz_axis": "along c"}, "Pt3": {"Vzz_1e21_V_per_m2": 26.8, "asymmetry": 0.08, "Vzz_axis": "at right angles to c"}, "Ge1": {"Vzz_1e21_V_per_m2": 5.37, "asymmetry": 0.0, "isotope": "73Ge", "quadrupole_coupling_size_MHz": 25.4, "highest_NQR_line_MHz": 4.24}, "Ge2": {"Vzz_1e21_V_per_m2": -6.04, "asymmetry": 0.04, "isotope": "73Ge", "quadrupole_coupling_size_MHz": 28.6, "highest_NQR_line_MHz": 4.77}}}, "ground_state": {"method": "r²SCAN", "program": "dft", "energy_above_hull_meV_per_atom": 67, "magnetic_order": "none"}, "notes_on_the_results": {"notes": ["By Löwdin's projections in the DFT code, Pt1's d orbitals hold 8.98 electrons, and dxy + dx²−y² − (dxz + dyz)/2 − dz² is −0.03, with z along the axis of Vzz; Pt2's d orbitals hold 8.98 electrons, and dxy + dx²−y² − (dxz + dyz)/2 − dz² is −0.06, with z along the axis of Vzz; Pt3's d orbitals hold 8.88 electrons, and dxy + dx²−y² − (dxz + dyz)/2 − dz² is +0.09, with z along the axis of Vzz. These counts move charge from anions to cations, so they compare only between sites with like neighbours, and to about 0.03 electron. A positive imbalance makes Vzz more positive, but uneven p orbitals, which aren't counted, often outweigh it.", "The gradient at Pt1, Pt2 and Pt3 is what is left of large parts that cancel.", "At Ca, Ta, Ge1 and Ge2, a coarser mesh of k-points may change the gradient by up to a quarter, or by 0.04 × 10²¹ V/m² where it is small.", "We haven't compared a gradient at Pt1, Pt2 and Pt3 with measurement, so the known error doesn't cover it."]}, "run_times": {"this_property": ["r²SCAN single point with electric field gradients (10 atoms, 2,000 k-points): 4.0 min on 4 vCPUs (Intel Xeon).", "r²SCAN single point with electric field gradients on a coarser k-mesh as a check (10 atoms, 968 k-points): 82 s on 4 vCPUs (Intel Xeon).", "r²SCAN single point (10 atoms, 432 k-points): 21 s on 4 vCPUs (AMD EPYC).", "Together these used 23 vCPU-minutes."]}}